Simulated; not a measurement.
{"formula": "Pr2(C2O4)(HPO3)2·4H2O", "space_group": "P-1", "property": "orbital make-up of the electronic states", "method": {"name": "r²SCAN, with Löwdin's projections of the states", "program": "our DFT code", "known_error": "In our tests on 61 crystals, our DFT code and VASP agreed within 0.05 eV on a centre and 1 point on a share nine times in ten, but another choice of orbitals often changes a share by 10 to 60% of itself, and typically moves a centre by 0.1 eV, or by 0.3 for an early metal's d and 0.7 for a metal's p."}, "notes": ["Our DFT code projects the states on free atoms' orbitals, made orthogonal by Löwdin's method, and our own script averages over energy, so counts and shares are approximate.", "A shell's centre is the mean energy of the middle 80% of its filled states, over all its element's atoms, and its marks are the means around their 10% and 90% points. Its count includes its share of the bonds, so a formally empty shell has one too.", "Energies are from the valence-band top, and states are counted down to −12 eV. A shell may have gaps between its marks, so its centre is a mean and needn't be a level. Weight in a distant band can pull a mark far out, and the centre too.", "The shares of the highest filled and the lowest empty state are means over any states that are degenerate with them. Those within 0.3 eV can differ, since a flatter band nearby can outweigh that state.", "The rest of the states lies in shells that aren't named, such as most elements' outer s, or in no orbital, as between the atoms. Most metals' empty p shells aren't projected on, so their neighbours' counts and shares take in part of that weight.", "The d shell of Pr is wide enough to take in part of the neighbours' states, so its weight in the filled states can be too high.", "The remaining notes are on the crystal's structure and ground state.", "Pr is calculated as trivalent, with its 4f electrons held in the core, so their moment and levels are left out. Its PAW file is pslibrary's, regenerated with an added f projector that was set by agreement with VASP.", "Pr's filled 4f level can really lie above the anions' bands, and narrow the gap greatly.", "The gap in r²SCAN is usually too narrow, unless a real 4f level lies inside it."], "caution": "Some of these results are doubtful; see the notes after them.", "structure": {"cell": {"a": 6.701, "b": 7.092, "c": 7.646, "alpha": 109.89, "beta": 94.69, "gamma": 90.03}, "sites": [["Pr", "2i", 0.1325, 0.2251, 0.4363], ["H", "2i", 0.1765, 0.5188, 0.8357], ["H", "2i", 0.2885, 0.3344, 0.8706], ["H", "2i", 0.3849, 0.7144, 0.3036], ["H", "2i", 0.4413, 0.8382, 0.0603], ["H", "2i", 0.4709, 0.2383, 0.1308], ["C", "2i", 0.068, 0.9122, 0.0011], ["P", "2i", 0.3271, 0.7475, 0.483], ["O", "2i", 0.0605, 0.7621, 0.8541], ["O", "2i", 0.176, 0.9332, 0.1482], ["O", "2i", 0.1814, 0.5753, 0.4705], ["O", "2i", 0.2017, 0.9378, 0.5386], ["O", "2i", 0.2067, 0.3775, 0.7791], ["O", "2i", 0.4417, 0.2234, 1.0001], ["O", "2i", 0.4837, 0.2369, 0.3894]], "relaxed_in": "r²SCAN", "starting_structure": "a measured one from the Crystallography Open Database"}, "values": {"filled_shells": {"Pr 5d": {"electrons_per_atom": 1.1, "centre_eV": -3.27, "lower_mark_eV": -6.4, "upper_mark_eV": -1.0}, "H 1s": {"electrons_per_atom": 0.5, "centre_eV": -5.36, "lower_mark_eV": -7.7, "upper_mark_eV": -1.0}, "C 2p": {"electrons_per_atom": 1.8, "centre_eV": -6.03, "lower_mark_eV": -10.3, "upper_mark_eV": -2.5}, "P 3p": {"electrons_per_atom": 1.4, "centre_eV": -4.95, "lower_mark_eV": -7.0, "upper_mark_eV": -3.2}, "O 2p": {"electrons_per_atom": 4.9, "centre_eV": -2.72, "lower_mark_eV": -6.5, "upper_mark_eV": -0.6}}, "shares_within_0.3_eV_of_the_valence_band_top_percent": {"O 2p": 83, "C 2p": 7, "H 1s": 1, "Pr 5d": 1, "the rest": 7}, "shares_within_0.3_eV_of_the_conduction_band_bottom_percent": {"C 2p": 46, "O 2p": 44, "Pr 5d": 6, "H 1s": 1, "the rest": 4}, "shares_of_the_highest_filled_state_percent": {"O 2p": 81, "C 2p": 9, "H 1s": 2, "Pr 5d": 1, "the rest": 8}, "shares_of_the_lowest_empty_state_percent": {"C 2p": 46, "O 2p": 43, "Pr 5d": 6, "H 1s": 1, "the rest": 4}}, "ground_state": {"method": "r²SCAN", "program": "our DFT code", "energy_above_hull_meV_per_atom": 118, "magnetic_order_without_4f_moments": "none"}, "notes_on_the_results": {"notes": ["What a shell has below the lowest energy that is counted, as in the 2s bands of N, O and F, is left out, so its count can be short. That limit may run through a band here, so the marks and centres of C 2p may depend on it."]}, "run_times": {"this_property": ["Our DFT code, r²SCAN single point with density of states (30 atoms, 4×4×4 k-mesh, 648-point k-mesh for the density of states): 84 s on 16 vCPUs (AMD EPYC)."]}}